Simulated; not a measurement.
{"formula": "MgZn2O3", "space_group": "Imm2", "property": "point defect", "of": {"defect": "O vacancy", "site": ["O", "4d", 0, 0.1656, 0.7481]}, "method": {"name": "DD-RSH-CAM supercell at one k-point, with the atoms held where r²SCAN left them after a search in PBEsol, and corrected for its size", "program": "VASP 6.6.1, with our DFT code for the band gap and the permittivities, and pydefect 0.10.1 for the correction", "known_error": "Seven anion vacancies' levels were 0.2 eV from measured ones on average."}, "notes": ["In our tests on nine oxides of Zn, Cd or main-group metals, DD-RSH-CAM's gap was always wider than the measured one, by 0.7 eV on average. So this gap may be too wide, and levels may lie nearer one edge or both than is given.", "The remaining notes are on the crystal's structure and ground state.", "The gap of an oxide of Zn, Cd, In or tetravalent Sn in r²SCAN is often half the real one."], "caution": "Some of these results are doubtful; see the notes after them.", "structure": {"cell": {"a": 3.231, "b": 9.662, "c": 4.536}, "sites": [["Mg", "2a", 0, 0, 0], ["Zn", "4d", 0, 0.3333, 0.9961], ["O", "2b", 0, 0.5, 0.7443], ["O", "4d", 0, 0.1656, 0.7481]], "relaxed_in": "r²SCAN", "starting_structure": "a calculated one from the Alexandria database"}, "values": {"host_band_gap_eV": 4.91, "stable_charges": [2, 1, 0], "further_charges_may_be_stable": true, "transition_levels": [{"charges": "+2/+1", "above_valence_band_eV": 2.94, "below_conduction_band_eV": 1.97}, {"charges": "+1/0", "above_valence_band_eV": 3.19, "below_conduction_band_eV": 1.72}]}, "ground_state": {"method": "r²SCAN", "program": "our DFT code", "energy_above_hull_meV_per_atom": 47, "magnetic_order": "none"}, "notes_on_the_results": {"notes": ["Charges from +2 to 0 were calculated, in a supercell of 54 atoms whose images lie 9.6 Å apart. There, at one mean-value k-point, away from Γ, VASP relaxed eight defect structures with PBEsol, and then, with r²SCAN, the best at each charge that the defect held. A relaxation stops, often at its first step in the second functional, once it is predicted to gain under 4 meV more in the first or 8 meV in the second, and that gain is counted. One that runs out of steps may have up to 50 meV left. The size correction (after Kumagai and Oba) uses a static permittivity of 7.5 to 7.8 by axis. Of two sites it is on the one that is lowest at a charge of +2, by 0.48 eV in PBEsol. Its other charges were started only there, and on another site its levels may differ.", "VASP then ran DD-RSH-CAM on three of the defect's structures and on the perfect cell, with the atoms held. Those are the states that were stable in r²SCAN or might become so, and the hybrid hasn't tested any other charge. The valence-band top is the perfect cell's highest level, moved by r²SCAN's step from its k-point to the true top, and the gap of 4.9 eV is DD-RSH-CAM's by our DFT code. DD-RSH-CAM's share of exact exchange falls from 100% at short range to 27% at long range, which is the inverse of the crystal's electronic permittivity, and is half way between at 0.3 Å.", "As the Fermi level rises through the gap, the defect's charge goes from +2 to +1, then 0. (+2/+1) lies 2.94 eV above the valence-band top and 1.97 eV below the conduction-band bottom. (+1/0) lies 3.19 eV above the valence-band top and 1.72 eV below the conduction-band bottom. No negative state was found to be stable in the gap.", "Counting from the valence-band top, the study from r²SCAN's energies, in HSE06's gap of 3.2 eV, has (+2/0) at 1.71 eV. That puts (+2/0) 1.49 eV below HSE06's conduction-band bottom.", "At a charge of +2, its nearest Mg (at first 1.97 Å away) moves about 0.35 Å outwards, and its 3 nearest Zn (at first 1.98 Å away) move about 0.4 Å outwards. At a charge of +1, with one unpaired electron and 63% of the atoms' spin on three Zn and five O, its nearest Mg (at first 1.97 Å away) moves about 0.1 Å outwards, and its 3 nearest Zn (at first 1.98 Å away) move about 0.1 Å outwards. At a charge of 0, its nearest Mg (at first 1.97 Å away) moves about 0.1 Å outwards, and its 3 nearest Zn (at first 1.98 Å away) move about 0.2 Å inwards.", "No run was made at a negative charge, since the search stops where PBEsol shows no level of the defect's own for more electrons, so such a state isn't ruled out."]}, "run_times": {"this_property": ["Our DFT code, r²SCAN DFPT permittivity and Born charges with their ground state (6 atoms, 192 k-points, further k-points of its own for the field's response): 43 s on 4 vCPUs (AMD EPYC).", "Our DFT code, RPA@r²SCAN dielectric matrix at one q-point with its ground state (6 atoms, 9 k-points, 635 empty bands, 150 eV screening cutoff): 15 s on 4 vCPUs (AMD EPYC).", "Our DFT code, DD-RSH-CAM single point (6 atoms, 135 k-points): 20 s on 16 vCPUs (AMD EPYC).", "Our DFT code, DD-RSH-CAM's screened stand-in single point with band energies (6 atoms, 135 k-points, bands at 1 k-point): 29 s on 16 vCPUs (AMD EPYC).", "Our DFT code, r²SCAN single point (6 atoms, 128 k-points): 6 s on 4 vCPUs (AMD EPYC).", "Our DFT code, HSE06 single point with band energies (6 atoms, 135 k-points, bands at 1 k-point): 20 s on 16 vCPUs (AMD EPYC).", "Our DFT code, r²SCAN single point with band energies (6 atoms, 243 k-points, bands at 4 k-points): 9 s on 4 vCPUs (AMD EPYC).", "Our DFT code, r²SCAN DFPT Γ-point phonons, permittivity and Born charges with their ground state (6 atoms, 192 k-points, further k-points of its own for the field's response): 48 s on 4 vCPUs (Intel Xeon 6975P-C).", "pydefect, finite-size charge corrections, 9 runs: 2 to 3 s each on 4 vCPUs (AMD EPYC), summing to 25 s.", "Its runs, timed or not, include those on the perfect crystal, and the semilocal search for the defect's structures."]}}